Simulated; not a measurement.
{"formula": "NaLi2AsO4", "space_group": "Pmn2_1", "property": "Seebeck coefficient against doping and temperature", "of": {"carriers": "holes"}, "method": {"name": "Boltzmann equation at a constant relaxation time, on HSE06's bands with spin–orbit coupling, as our own script fitted them to its levels and r²SCAN's", "program": "The DFT code and BoltzTraP2 26.3.1", "known_error": "In our only tests with gaps over 1 eV in r²SCAN, on three oxides and TiCoSb, whose gaps reach 2.2 eV, it fell short of all 14 measured coefficients, typically by a third."}, "notes": ["BoltzTraP2 interpolated the bands from 116 k-points that symmetry leaves distinct, and misses further points near the edges by about 2 meV.", "Each mass is that of one parabolic band with as many holes and the same conductivity or Seebeck coefficient.", "The values without an axis are for grains of all orientations side by side.", "While one sign of carrier conducts, the coefficient depends on how the relaxation time changes with energy, and not on its length. The second set of values has scattering in proportion to the density of states, which in doped crystals missed measurements by more, nearly always falling short, and sometimes had the wrong sign.", "Doping only moves the Fermi level in the static crystal's bands, which is crude at 10²¹ per cm³. Phonon drag and polarons are left out, and whether the crystal can be so doped or so heated isn't calculated.", "The remaining notes are on the crystal's structure and ground state.", "The gap in r²SCAN is typically 20 to 30% too narrow, by our tests."], "caution": "Some of these results are doubtful; see the notes after them.", "structure": {"cell": {"a": 6.999, "b": 5.174, "c": 5.025}, "sites": [["Na", "2a", 0, 0.2149, 0], ["Li", "4b", 0.2497, 0.3209, 0.4847], ["As", "2a", 0, 0.8105, 0.4751], ["O", "2a", 0, 0.1332, 0.5384], ["O", "2a", 0, 0.7691, 0.1399], ["O", "4b", 0.1977, 0.6722, 0.6044]], "relaxed_in": "r²SCAN", "starting_structure": "a calculated one from the Materials Project"}, "values": {"net_doping_per_cm3": [1e+18, 1e+19, 1e+20, 1e+21], "seebeck_coefficient_microvolt_per_K": {"300 K": [732, 534, 341, 172], "600 K": [847, 649, 451, 259], "900 K": [895, 697, 499, 302]}, "seebeck_coefficient_with_scattering_by_density_of_states_microvolt_per_K": {"300 K": [611, 413, 220, 58], "600 K": [748, 550, 352, 165], "900 K": [823, 625, 427, 235]}, "seebeck_coefficient_by_axis_microvolt_per_K": {"a": {"300 K": [727, 529, 336, 170], "600 K": [838, 639, 442, 248], "900 K": [880, 681, 483, 286]}, "b": {"300 K": [725, 528, 334, 162], "600 K": [840, 642, 444, 252], "900 K": [890, 692, 494, 298]}, "c": {"300 K": [753, 555, 362, 192], "600 K": [872, 673, 476, 282], "900 K": [920, 722, 524, 327]}}, "conductivity_over_relaxation_time_1e18_per_ohm_m_s": {"300 K": [0.0049, 0.049, 0.47, 3.9], "600 K": [0.0026, 0.026, 0.25, 2.4], "900 K": [0.0018, 0.018, 0.18, 1.7]}, "conductivity_over_relaxation_time_by_axis_1e18_per_ohm_m_s": {"a": {"300 K": [0.0051, 0.05, 0.49, 3.9], "600 K": [0.0025, 0.025, 0.25, 2.3], "900 K": [0.0017, 0.017, 0.17, 1.6]}, "b": {"300 K": [0.0066, 0.066, 0.64, 5.1], "600 K": [0.0032, 0.032, 0.32, 2.9], "900 K": [0.0022, 0.022, 0.22, 2.1]}, "c": {"300 K": [0.003, 0.03, 0.3, 2.6], "600 K": [0.0019, 0.019, 0.19, 1.8], "900 K": [0.0015, 0.015, 0.15, 1.5]}}, "fermi_level_below_the_valence_band_top_eV": {"300 K": [-0.15, -0.09, -0.03, 0.04], "600 K": [-0.39, -0.27, -0.15, -0.03], "900 K": [-0.65, -0.47, -0.29, -0.11]}, "conductivity_mass_in_electron_masses": {"300 K": [5.8, 5.8, 5.9, 7.3], "600 K": [11, 11, 11, 12], "900 K": [16, 16, 16, 16]}, "seebeck_mass_in_electron_masses": {"300 K": [6.3, 6.4, 6.5, 7.5], "600 K": [7.7, 7.7, 7.8, 7.8], "900 K": [7.5, 7.5, 7.5, 7.5]}, "highest_power_factor_over_relaxation_time_1e10_W_per_m_K2_s": {"300 K": 11, "600 K": 16, "900 K": 16}, "doping_at_that_power_factor_per_cm3": {"300 K": 1e+21, "600 K": 1e+21, "900 K": 1e+21}, "seebeck_coefficient_at_that_power_factor_microvolt_per_K": {"300 K": 172, "600 K": 259, "900 K": 302}, "gap_of_these_bands_eV": 6.15}, "ground_state": {"method": "r²SCAN", "program": "dft", "energy_above_hull_meV_per_atom": 0, "magnetic_order": "none"}, "notes_on_the_results": {"notes": ["The holes are so heavy that they may hop rather than move in bands, which the calculation assumes.", "The bands are r²SCAN's, corrected by a fit to HSE06's own levels at 41 k-points. Near the edges the fit misses a point that is left out of it by about 4 meV, on average.", "The bands have a gap of 6.15 eV, against a gap of 4.94 eV in r²SCAN with spin–orbit coupling.", "Within 0.3 eV of their top, the valence bands have maxima at the zone-boundary point k = (0, 0.5, 0) (one valley), at the zone-boundary point k = (0.5, 0.5, 0.5) (one valley, 0.04 eV lower), at a point near k = (0, 0.5, 0.33) (2 valleys, in one spin–orbit branch, 0.16 eV lower), at the zone-boundary point k = (0, 0.5, 0.5) (one valley, in one spin–orbit branch, 0.16 eV lower) and further off at other points. Here k is in the reciprocal axes of the conventional cell. Valleys with a barrier of under 15 meV between them count as one. Where the coupling parts the spins, a valley that is named for a point may lie beside it.", "The highest power factor is sought among the dopings of 10¹⁷ to 10²¹ per cm³ that give the coefficient the carriers' own sign, and leave the Fermi level within 0.5 eV of the gap. At 300, 600 and 900 K it is still rising at one of those limits."]}, "run_times": {"this_property": ["r²SCAN+SOC single point with band energies, 4 runs (16 atoms, 72 k-points): from 12 s (bands at 10 k-points) to 28 s (bands at 29 k-points) on 16 vCPUs (AMD EPYC), summing to 82 s.", "Gaussian-process model of a hybrid's correction to the bands, 3 runs: 1 s each on 4 vCPUs (AMD EPYC), summing to 3 s.", "HSE06+SOC single point with band energies, 2 runs (16 atoms, 24 k-points, light settings): 80 s (bands at 13 k-points) and 2.2 min (bands at 18 k-points) on 16 vCPUs (AMD EPYC).", "BoltzTraP2, band interpolation and Boltzmann transport (16 atoms, 26 bands, 116 irreducible k-points): 8 s on 4 vCPUs (AMD EPYC).", "BoltzTraP2, band interpolation and search for valleys (16 atoms, 26 bands, 116 irreducible k-points): 3 s on 4 vCPUs (AMD EPYC).", "Together these used 80 vCPU-minutes."]}}